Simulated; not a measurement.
{"formula": "MnIn2TeO8", "space_group": "Cmmm", "property": "Bader charges", "method": {"name": "r²SCAN+U (U = 1.7 eV on Mn), with Bader's analysis of the density", "program": "our DFT code", "known_error": "In our tests on over 100 crystals, our DFT code's and VASP's mean charges of an element differed by 0.01 e in the median, and by about 0.3 e at most, in perchlorates, where our DFT code's match a calculation with all the electrons."}, "notes": ["Sites are numbered by element in the order of the structure's list, and are given only where an element's atoms differ by 0.05 e or more.", "A Bader charge is not an oxidation state: in a salt it's usually smaller, and in an alloy it also counts how the atoms share the space.", "Our own script averages the atoms' charges, and gives any maximum of the density on a bond between two like atoms of a non-metal or metalloid to those atoms.", "The values leave out spin–orbit coupling.", "The remaining notes are on the crystal's structure and ground state.", "In our tests on oxides, the gap in r²SCAN with a U missed measured ones by 0.5 eV on average, and was about as often too wide as too narrow.", "r²SCAN+U can choose the wrong magnetic order, or give one to a crystal that really has none."], "values": {"mean_charges_e": {"Mn": 2.05, "In": 2.04, "Te": 3.43, "O": -1.2}, "charges_of_unlike_sites_e": {"O1": -1.18, "O2": -1.26, "O3": -1.17}, "mean_basin_volumes_Å3": {"Mn": 7.3, "In": 11.1, "Te": 8.8, "O": 12.8}}, "structure": {"cell": {"a": 6.568, "b": 6.913, "c": 6.203}, "sites": [["Mn", "2a", 0, 0, 0], ["In", "4l", 0, 0.5, 0.2424], ["Te", "2d", 0, 0, 0.5], ["O", "4g", 0.2819, 0, 0], ["O", "4h", 0.2901, 0, 0.5], ["O", "8n", 0, 0.1774, 0.2545]], "relaxed_in": "r²SCAN+U (U = 1.7 eV on Mn)", "starting_structure": "a guess, made by putting other elements into a known structure and scaling its cell"}, "ground_state": {"method": "r²SCAN+U", "program": "our DFT code", "energy_above_hull_meV_per_atom": 94, "magnetic_order": "antiferromagnetic"}, "run_times": {"this_property": ["Our DFT code, r²SCAN+U single point with Bader charges (24 atoms, 128 k-points, spin-polarised): 32 s on 16 vCPUs (AMD EPYC)."]}}